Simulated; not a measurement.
{"formula": "Ni3V2O8", "space_group": "Cmce", "property": "a first look at the mean thermal expansion and, from orthorhombic up, each axis's", "method": {"name": "quasi-harmonic phonons in a learned potential, starting from the crystal as relaxed in r²SCAN+U (U = 2.4 eV on Ni and 1 eV on V)", "program": "the learned potential PET-OMat", "settings": {"potential": "PET-OMat"}, "run_in": "PET-OMat", "by_quantity": ["bulk modulus: PET-OMat, Reuss's bound at 300 K, on a structure that the potential relaxed and DFT didn't", "Grüneisen parameter: PET-OMat, quasi-harmonic to first order, on a structure that the potential relaxed and DFT didn't, at 300 K", "heat capacity: PET-OMat, quasi-harmonic to first order, at constant pressure, on a structure that the potential relaxed and DFT didn't, at 300 K", "linear thermal expansion: PET-OMat, quasi-harmonic to first order, on a structure that the potential relaxed and DFT didn't, at 300 K; a mean over directions", "mean linear thermal expansion: PET-OMat, quasi-harmonic to first order, on a structure that the potential relaxed and DFT didn't; a mean over directions"], "in_general": "The potential, not DFT, relaxes the crystal, whose phonons are calculated with it pulled and pushed. Grüneisen's relation gives the expansion, at the volume of 0 K. A potential's phonons can change erratically with strain. Which axis expands most is often wrong. The potential gives the forces and stresses. Our own scripts relax the crystal and take its compliance and force constants by finite differences, phonopy interpolates those, and the scripts sum over the modes.", "caveats": ["This first-order formula was chosen here over the full quasi-harmonic one because it matched measured expansions better, and this crystal may have been among those compared."]}, "caution": "Some of these results are doubtful; see the notes after them.", "structure": {"cell": {"a": 5.92, "b": 11.402, "c": 8.238}, "sites": [["Ni", "4a", 0, 0, 0], ["Ni", "8e", 0.25, 0.1304, 0.25], ["V", "8f", 0, 0.124, 0.6188], ["O", "8f", 0, -0.0004, 0.2459], ["O", "8f", 0, 0.2489, 0.2298], ["O", "16g", 0.2338, 0.1187, 0.4992]], "relaxed_in": "r²SCAN+U (U = 2.4 eV on Ni and 1 eV on V)", "starting_structure": "a measured one from the Crystallography Open Database"}, "values": {"mean_linear_thermal_expansion_at_300_K_by_a_learned_potential_in_10⁻⁶/K": 8.9, "mean_linear_thermal_expansion_from_300_to_1000_K_by_a_learned_potential_in_10⁻⁶/K": 10.5, "mean_Grüneisen_parameter_at_300_K_by_a_learned_potential": 1.17, "thermal_pressure_coefficient_at_300_K_by_a_learned_potential_in_MPa/K": 3.25, "Reuss_bulk_modulus_at_300_K_by_a_learned_potential_in_GPa": "119.2 (and 126.1 at 0 K without vibrations)", "heat_capacity_at_constant_pressure_at_300_K_by_a_learned_potential_in_J/(K·mol_of_atoms)": 18.9, "thermal_expansion_along_a_at_300_K_by_a_learned_potential_in_10⁻⁶/K": 14.9, "thermal_expansion_along_b_at_300_K_by_a_learned_potential_in_10⁻⁶/K": 4.8, "thermal_expansion_along_c_at_300_K_by_a_learned_potential_in_10⁻⁶/K": 7.0}, "notes_on_the_results": {"notes": ["Thermal expansion, quasi-harmonic to first order, in the learned potential PET-OMat, which learned PBE. The potential itself relaxed the crystal, to 11.16 Å³ per atom, and every value here is for that structure, which DFT didn't relax. The phonons are on a dense mesh, with the crystal pulled and pushed a little. The axes are those of its cell in Cmce, with a = 6.01, b = 11.55 and c = 8.36 Å. The values along them are very unsure: the length of our pulls alone can part two equivalent directions by 10 × 10⁻⁶/K, as it did when hcp Zr was treated as orthorhombic. It leaves out electrons, spins, defects, melting and other changes of phase, and any anharmonicity beyond the modes' shift with strain. PET-OMat learned the oxides and fluorides of Ni and V with a Hubbard U. PET-OMat takes no spins as input, and learned mostly from parallel ones.", "At 300 K the mean linear coefficient is 8.9 × 10⁻⁶/K: 14.9 along a, 4.8 along b and 7.0 along c. The mean coefficient is 3.5 at 100 K, 7.2 at 200 K, 9.8 at 400 K, 10.3 at 500 K, 10.8 at 700 K and 11.1 at 1000 K, and averages 10.5 from 300 to 1000 K. The modes and the stiffness are kept as at 0 K, so a real crystal's coefficient usually rises further when hot.", "At 300 K the coefficient is the mean Grüneisen parameter, 1.17, times the heat capacity, 2.77 J/(K cm³), over three times the bulk modulus, 121.6 GPa by Reuss's bound, all at the volume that zero-point motion gives at 0 K. The first two multiply to the thermal pressure coefficient, by which the pressure rises at fixed volume: 3.25 MPa/K.", "The lowest third of the modes, at 174 cm⁻¹ on average and with 51% of their kinetic energy on Ni, have a Grüneisen parameter of 1.20, and add 3.8 × 10⁻⁶/K to the mean coefficient. For the middle third (320 cm⁻¹, 73% on O) those are 1.24 and 3.4, and for the highest (642 cm⁻¹, 82% on O) 1.02 and 1.7.", "If the cell were held, the thermal pressure would grow by 3.99 along a, 2.71 along b and 2.97 along c, in MPa/K. The compliances that turn that into strain, at the volume of 0 K, are S₁₁ = 5.75, S₂₂ = 5.06, S₃₃ = 5.63, S₁₂ = −1.27, S₁₃ = −1.56 and S₂₃ = −1.28 per TPa.", "Zero-point motion changes the static crystal's volume by +0.84%, and warming to 300 K by a further +0.45%. That takes the bulk modulus from the static crystal's 126.1 GPa to 119.2. The heat capacity at 300 K is 18.8 J/(K·mol of atoms) at constant volume, and 18.9 at constant pressure."], "on_the_method": {"caveats": ["The phonons are on a dense mesh, with the crystal pulled and pushed a little. The axes are those of its cell in Cmce, with a = 6.01, b = 11.55 and c = 8.36 Å. The values along them are very unsure: the length of our pulls alone can part two equivalent directions by 10 × 10⁻⁶/K, as it did when hcp Zr was treated as orthorhombic. It leaves out electrons, spins, defects, melting and other changes of phase, and any anharmonicity beyond the modes' shift with strain."]}}, "run_times": {"this_calculation": ["The learned potential PET-OMat, relaxation (26 atoms): 14 s on 4 vCPUs (AMD EPYC).", "The learned potential PET-OMat, relaxation, and quasi-harmonic phonons in supercells (26-atom unit cell): 10 min on 4 vCPUs (AMD EPYC).", "Together these used 41 vCPU-minutes."]}}